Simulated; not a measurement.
{"formula": "SrIn2Cl4", "space_group": "C2/m", "property": "Bader charges", "method": {"name": "r²SCAN+rVV10, with Bader's analysis of the density", "program": "our DFT code", "known_error": "In our tests on over 100 crystals, our DFT code's and VASP's mean charges of an element differed by 0.01 e in the median, and by about 0.3 e at most, in perchlorates, where our DFT code's match a calculation with all the electrons."}, "notes": ["Sites are numbered by element in the order of the structure's list, and are given only where an element's atoms differ by 0.05 e or more.", "A Bader charge is not an oxidation state: in a salt it's usually smaller, and in an alloy it also counts how the atoms share the space.", "Our own script averages the atoms' charges, and gives any maximum of the density on a bond between two like atoms of a non-metal or metalloid to those atoms.", "The remaining notes are on the crystal's structure and ground state.", "The gap of a halide in r²SCAN+rVV10 is typically 25 to 35% too narrow, by our tests."], "structure": {"cell": {"a": 14.768, "b": 4.236, "c": 8.093, "beta": 117.23}, "sites": [["Sr", "2a", 0, 0, 0], ["In", "4i", 0.1348, 0, 0.5772], ["Cl", "4i", 0.2087, 0, 0.2839], ["Cl", "4i", 0.4699, 0, 0.2112]], "relaxed_in": "r²SCAN+rVV10", "starting_structure": "a calculated one from the Alexandria database"}, "values": {"mean_charges_e": {"Sr": 1.62, "In": 0.78, "Cl": -0.8}, "charges_of_unlike_sites_e": {"Cl1": -0.77, "Cl2": -0.82}, "mean_basin_volumes_Å3": {"Sr": 18.6, "In": 29.8, "Cl": 34.3}}, "ground_state": {"method": "r²SCAN+rVV10", "program": "our DFT code", "energy_above_hull_meV_per_atom": 83, "magnetic_order": "none"}, "notes_on_the_results": {"notes": ["The basins leave out 4% of the cell, where the density is under 0.001 electrons per bohr³.", "The remaining notes are on the crystal's structure and ground state.", "The crystal's relaxation began in space group P-1 with 7 atoms in the primitive cell, and ended within 0.03 Å of the higher symmetry of space group C2/m."]}, "run_times": {"this_property": ["Our DFT code, r²SCAN+rVV10 single point with Bader charges (7 atoms, 200 k-points): 9 s on 16 vCPUs (Intel Xeon)."]}}